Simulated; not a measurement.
{"formula": "RbLiPbO2", "space_group": "C2/m", "property": "relaxed structure and formation energy", "method": {"name": "r²SCAN+rVV10", "program": "dft", "known_error": "On layered crystals in our tests, it missed measured formation enthalpies by 0.08 eV per atom and volumes by 1.9% on average. Its competing phases and elements may have used any of our builds. Put on one zero, their energies agreed within 0.13 meV per atom in nine of ten, but about one magnetic run in fifty ended in another state."}, "notes": ["A learned potential took the relaxation's first steps, and DFT finished it. No distortion of lower symmetry was looked for, except any that an order of spins or orbitals brings, so the crystal may be unstable against one.", "The values with spin–orbit coupling rest on a further run, with no atom moved. All the others leave it out. In our tests on four compounds of Pb, formation energies lay 0.12 eV per atom below measured enthalpies on average without the coupling, and 0.03 below with it.", "The hull is built from a list of measured and predicted phases of these elements, in the same method. Most of those were relaxed by a learned potential and then loosely by DFT, which in a few left the potential's cell as it was.", "Without spin–orbit coupling, which lowers free atoms of Tl, Pb, Bi and Po, the cohesive energy is too high.", "A label such as O1 counts that element's sites, in the structure's order.", "The formation energy is relative to bcc Rb, bcc Li, fcc Pb and O₂ molecules.", "Our list of phases has no other structure of this formula, so none was compared.", "The gap in r²SCAN+rVV10 is typically 20 to 30% too narrow, by our tests."], "structure": {"cell": {"a": 14.481, "b": 3.511, "c": 7.549, "beta": 95.33}, "sites": [["Rb", "4i", 0.1705, 0, 0.3035], ["Li", "4i", 0.2068, 0, 0.9267], ["Pb", "4i", 0.4258, 0, 0.2458], ["O", "4i", 0.1594, 0, 0.6733], ["O", "4i", 0.3359, 0, 0.0045]], "relaxed_in": "r²SCAN+rVV10", "before_relaxation": {"source": "a calculated one from the Alexandria database", "space_group": "C2/m", "cell": {"a": 15.381, "b": 3.601, "c": 7.696, "beta": 95.65}, "sites": [["Rb", "4i", 0.1692, 0, 0.301], ["Li", "4i", 0.2086, 0, 0.9252], ["Pb", "4i", 0.4174, 0, 0.2465], ["O", "4i", 0.1624, 0, 0.6717], ["O", "4i", 0.3326, 0, 0.0037]]}}, "values": {"formation_energy_eV_per_atom": -1.574, "energy_above_hull_meV_per_atom": 26, "cohesive_energy_eV_per_atom": 3.82, "band_gap_eV": 2.64, "gap_is_direct": false, "least_direct_gap_eV": 2.89, "density_g_per_cm3": 5.76, "volume_Å3_per_atom": 19.11, "magnetic_order": "none", "formation_energy_with_spin_orbit_eV_per_atom": -1.539, "band_gap_with_spin_orbit_eV": 2.62, "least_direct_gap_with_spin_orbit_eV": 2.86, "dimensions_of_bonding": 3, "is_polar": false, "nearest_neighbours_Å": {"Li–O": 1.91, "Pb–O": 2.14, "Rb–O": 2.81}, "neighbours": {"Rb": "5 O (1 at 2.81, 2 at 2.91 and 2 at 3.02 Å) and 1 Li at 2.94 Å [1 more O at 3.44 Å]", "Li": "4 O (1 at 1.91, 2 at 1.95 and 1 at 1.97 Å) [LiO₄ tetrahedron, angles 100 to 129°]", "Pb": "3 O (1 at 2.14 and 2 at 2.26 Å) [distorted PbO₃ trigonal pyramid]", "O1": "1 Li at 1.97 Å, 2 Pb at 2.26 Å and 3 Rb (1 at 2.81 and 2 at 3.02 Å)", "O2": "3 Li (1 at 1.91 and 2 at 1.95 Å), 1 Pb at 2.14 Å and 2 Rb at 2.91 Å"}, "shortest_distances_of_other_pairs_Å": {"Li–Li": 2.37, "Li–Pb": 2.83, "Rb–Rb": 3.51, "Pb–Pb": 3.51, "Rb–Pb": 3.76}, "lowest_mixture_of_other_formulas": [{"formula": "Rb2Pb2O3", "space_group": "I2_13", "share_of_atoms": 0.7, "formation_energy_eV_per_atom": -1.427, "structure_is_from": "the Materials Project"}, {"formula": "Li2O", "space_group": "Fm-3m", "share_of_atoms": 0.3, "formation_energy_eV_per_atom": -2.005, "structure_is_from": "the Materials Project"}], "energy_above_that_mixture_meV_per_atom": 26}, "notes_on_the_results": {"notes": ["Through its 4 O, Li shares edges with 2 Li and 2 Pb, and corners with 2 Li (Li–O–Li 129°) and 1 Pb. Through its 3 O, Pb shares edges with 2 Li, and corners with 1 Li and 2 Pb (Pb–O–Pb 102°). That count leaves out Rb.", "The strongest bonds, judged by their lengths, form a three-dimensional network only if contacts that aren't among the listed neighbours are counted too, of which the shortest is Rb–Pb at 3.94 Å.", "No moments survive from a start with parallel spins.", "The band gap is indirect, from a point near k = (1, 0.27, −0.5) to Γ. The least direct gap lies at a point near k = (0.97, 0, −0.24). Here k is in the reciprocal axes of the conventional cell."]}, "run_times": {"relaxation_and_ground_state": ["The learned potential PET-MAD, first guess at the structure, which DFT may not use (10 atoms): 16 s on 4 vCPUs (AMD EPYC).", "r²SCAN+rVV10 single point, 2 runs (10 atoms): 5 s (36 k-points) and 10 s (60 k-points, spin-polarised) on 4 vCPUs (AMD EPYC).", "r²SCAN+rVV10 single point (10 atoms, 240 k-points): 8 s on 16 vCPUs (Intel Xeon).", "r²SCAN+rVV10 relaxation (10 atoms, 60 k-points, 8 steps): 9 s on 16 vCPUs (Intel Xeon).", "r²SCAN+rVV10 single point with band energies (10 atoms, 60 k-points, bands at 105 k-points): 6 s on 16 vCPUs (AMD EPYC).", "r²SCAN+rVV10 single point with band energies, 2 runs (10 atoms, 60 k-points): 9 s (bands at 11 k-points) and 12 s (bands at 38 k-points) on 4 vCPUs (Intel Xeon).", "r²SCAN+rVV10+SOC single point with band energies (10 atoms, 36 k-points, bands at 14 k-points): 7 s on 16 vCPUs (Intel Xeon).", "Together these used 11 vCPU-minutes."]}}